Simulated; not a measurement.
{"material": "amorphous Si₃₈Ti₃₈Hf₂₄ oxide", "family": "amorphous high-κ oxides", "design": {"base": "Ti", "second": "Hf", "second_percent": 24, "third": "Si", "third_percent": 38, "fourth": null, "fourth_percent": 0, "nitrogen": 0}, "nominal_atomic_percent": {"Hf": 8.0, "O": 66.67, "Si": 12.67, "Ti": 12.67}, "method": "One cell of this glass, which learned potentials quenched from the melt and DFT then relaxed. One cell's values scatter about the glass's. Springs kept the hot anions from pairing. So fast a quench leaves more disorder than a real glass has, and the composition may really crystallise or unmix. VASP then calculated the cells in r²SCAN+rVV10 at one k-point, without spin. A cell counts as relaxed if no force is over 0.15 eV/Å. A learned potential proposes how the ions follow a strain or a field, and directions in which it slides are pinned. That can leave one cell's modulus a fifth too high. The moduli are Voigt's averages, an upper bound. Neighbours are counted within 1.32 times the cation's usual distance to its three nearest anions, and their means are over the cations. The mean bond length averages each kind of bond's median. The formation energy is from the elements' crystals and molecules, whose runs had their own cutoff and k-meshes, with no correction. The electrons' responses are plain r²SCAN's. The spectrum is of independent electrons on a finer mesh, with the empty bands raised by HSE06's shift. Tauc's line is fitted where α is 30,000 to 200,000 per cm, and no gap is given where it ends well below the cells' lowest transitions. The index is at 633 nm, from ε∞ in a finite field, with that spectrum's dispersion.", "check_against_measurements": {"summary": "Against measurements on dense films and bulk glasses of oxides and oxynitrides, this method's mean error, and its root-mean-square error in a change, were: density 1% low and 5% (45 cases); Young's modulus 18% low and 21% (29 cases); index 1% high and 3% (34 cases); dielectric constant κ 3% low and 37% (76 cases); Tauc gap 13% low and 23% (31 cases, and 1 with no value). Over amorphous materials of all sorts, they were 1% high and 2% for 50 bond lengths, and 1% high and 13% for 53 coordination numbers. No formation energy or thermal conductivity was compared.", "properties": {"density": {"bar": "met", "least_change_taken_as_resolved": "12%"}, "Young's modulus": {"bar": "missed, with an error in a change of 21% (23% among films), against a bar of 11% and 64% for predicting no change", "least_change_taken_as_resolved": "26%"}, "refractive index": {"bar": "missed, with an error in a change of 4.1% among films, against a bar of 3.5% and 19% for predicting no change", "least_change_taken_as_resolved": "7%"}, "dielectric constant κ": {"bar": "missed, with an error in a change of 37% (45% among films), against a bar of 15% and 90% for predicting no change", "least_change_taken_as_resolved": "57%"}, "Tauc gap": {"bar": "missed, with an error in a change of 23%, against a bar of 9% and 39% for predicting no change", "least_change_taken_as_resolved": "26%"}, "mean bond length": {"bar": "missed, with an error in a change of 2.7% among films, against a bar of 2% and 22% for predicting no change", "least_change_taken_as_resolved": "4%"}, "mean coordination number": {"bar": "missed, with an error in a change of 13% (15% among films), against a bar of 10% and 69% for predicting no change", "least_change_taken_as_resolved": "17%"}}}, "atoms_in_the_cell": {"Hf": 8, "O": 68, "Si": 13, "Ti": 13}, "density_g_per_cm3": 4.548, "mean_coordination": 4.941, "mean_bond_length_angstrom": 1.864, "formation_energy_ev_per_atom": -3.224, "static_dielectric_constant": 11.687, "refractive_index": 1.952, "tauc_gap_ev": 4.348, "electronic_dielectric_constant": 3.671, "hse06_gap_between_levels_at_gamma_ev": 4.33, "failures": ["It gave no elastic constants. They came out unstable, which this method's noise can cause."], "structure_from_the_learned_potential": {"cubic_cell_side_angstrom": 10.886, "positions_angstrom": {"Hf": [[1.088, 2.244, 8.473], [1.263, 10.742, 0.594], [5.706, 2.82, 0.191], [9.685, 5.468, 3.561], [0.015, 10.447, 6.484], [8.872, 8.097, 5.487], [2.85, 1.942, 5.542], [4.857, 5.265, 4.844]], "O": [[2.903, 0.456, 1.673], [8.534, 4.924, 2.042], [5.473, 3.214, 8.813], [3.849, 7.254, 4.977], [10.401, 3.172, 7.747], [2.23, 3.373, 7.047], [5.948, 10.097, 1.213], [3.963, 5.218, 6.987], [0.843, 1.721, 1.495], [8.414, 6.591, 7.299], [4.234, 1.922, 3.758], [6.181, 5.522, 6.509], [10.453, 8.392, 6.675], [4.689, 2.212, 6.484], [9.555, 5.074, 10.42], [5.769, 0.988, 10.068], [6.89, 1.221, 4.289], [4.621, 9.073, 6.851], [6.867, 8.459, 8.252], [6.116, 2.306, 2.028], [6.3, 7.398, 1.285], [3.516, 10.77, 5.565], [3.766, 5.286, 9.364], [9.462, 1.694, 5.859], [0.651, 9.497, 2.393], [5.064, 5.977, 3.022], [1.914, 3.758, 9.521], [3.698, 0.387, 8.182], [9.816, 10.513, 8.251], [9.398, 2.736, 0.734], [10.136, 4.205, 5.108], [9.68, 7.569, 3.704], [0.938, 10.564, 4.706], [8.203, 6.046, 4.928], [5.718, 8.885, 3.47], [2.621, 4.079, 2.021], [6.38, 0.076, 7.406], [1.542, 6.242, 6.6], [5.044, 9.291, 9.86], [5.017, 4.799, 0.682], [1.075, 0.806, 9.783], [1.327, 8.017, 4.574], [10.145, 9.946, 0.439], [3.629, 2.708, 0.306], [3.803, 6.951, 0.746], [7.316, 3.845, 10.718], [10.213, 7.215, 1.129], [9.222, 10.097, 5.08], [7.68, 10.085, 10.125], [6.557, 6.017, 9.111], [2.38, 9.233, 0.001], [8.174, 3.901, 6.702], [9.544, 1.549, 3.062], [0.804, 5.982, 8.833], [1.241, 5.495, 0.581], [1.337, 1.109, 6.797], [2.83, 7.65, 8.695], [0.175, 8.294, 9.429], [8.794, 7.578, 9.702], [3.082, 9.381, 3.402], [2.985, 4.749, 4.652], [10.853, 3.903, 2.457], [6.018, 3.724, 4.343], [8.095, 9.117, 2.285], [0.914, 5.899, 3.315], [1.856, 9.473, 7.214], [7.002, 8.813, 5.787], [1.79, 2.163, 3.91]], "Si": [[7.759, 5.399, 6.35], [6.12, 10.336, 10.5], [5.83, 2.305, 3.616], [8.661, 4.194, 0.571], [3.337, 10.152, 7.073], [6.519, 8.837, 2.049], [10.369, 2.392, 1.957], [7.631, 7.125, 8.696], [1.246, 4.894, 2.093], [5.107, 6.256, 1.454], [9.645, 3.266, 6.341], [6.255, 9.38, 7.097], [1.49, 9.403, 3.782]], "Ti": [[3.615, 8.209, 10.262], [9.855, 8.673, 1.992], [10.662, 6.466, 10.307], [2.778, 2.039, 2.389], [2.104, 6.396, 4.892], [2.368, 4.983, 7.948], [3.043, 4.396, 0.05], [5.232, 1.442, 7.964], [1.13, 7.735, 7.993], [8.641, 0.853, 4.456], [5.266, 4.961, 8.289], [4.338, 9.007, 4.583], [9.367, 9.533, 9.681]]}}, "structure_relaxed_by_dft": {"cubic_cell_side_angstrom": 10.855, "positions_angstrom": {"Hf": [[1.114, 2.222, 8.452], [1.284, 10.687, 0.6], [5.69, 2.793, 0.195], [9.628, 5.456, 3.529], [10.85, 10.451, 6.447], [8.823, 8.066, 5.484], [2.851, 1.99, 5.513], [4.861, 5.253, 4.853]], "O": [[2.92, 0.433, 1.676], [8.483, 4.888, 2.009], [5.381, 3.226, 8.817], [3.845, 7.213, 4.967], [10.402, 3.161, 7.722], [2.257, 3.374, 7.057], [5.912, 10.059, 1.2], [3.94, 5.262, 6.984], [0.848, 1.7, 1.488], [8.399, 6.555, 7.291], [4.229, 1.948, 3.746], [6.164, 5.491, 6.524], [10.408, 8.373, 6.661], [4.707, 2.257, 6.446], [9.529, 5.061, 10.373], [5.74, 0.979, 10.032], [6.853, 1.194, 4.306], [4.58, 9.056, 6.848], [6.888, 8.453, 8.212], [6.147, 2.3, 2.028], [6.31, 7.365, 1.26], [3.5, 10.767, 5.535], [3.722, 5.333, 9.362], [9.451, 1.667, 5.837], [0.685, 9.409, 2.374], [5.081, 5.95, 3.021], [1.911, 3.743, 9.523], [3.673, 0.446, 8.139], [9.801, 10.523, 8.234], [9.391, 2.715, 0.697], [10.104, 4.194, 5.083], [9.653, 7.553, 3.712], [0.898, 10.538, 4.662], [8.152, 6.015, 4.909], [5.707, 8.813, 3.45], [2.61, 4.089, 2.027], [6.347, 0.084, 7.372], [1.508, 6.207, 6.581], [5.026, 9.245, 9.799], [5.027, 4.776, 0.672], [1.123, 0.774, 9.756], [1.356, 7.999, 4.603], [10.127, 9.917, 0.451], [3.621, 2.704, 0.36], [3.792, 6.914, 0.764], [7.3, 3.796, 10.623], [10.162, 7.152, 1.16], [9.168, 10.055, 5.068], [7.656, 10.046, 10.095], [6.522, 6.026, 9.116], [2.376, 9.156, 10.851], [8.155, 3.862, 6.694], [9.504, 1.557, 3.051], [0.782, 5.973, 8.807], [1.249, 5.509, 0.577], [1.337, 1.125, 6.757], [2.806, 7.637, 8.634], [0.179, 8.279, 9.409], [8.782, 7.556, 9.694], [3.098, 9.349, 3.404], [2.995, 4.703, 4.658], [10.813, 3.902, 2.439], [6.045, 3.722, 4.346], [8.076, 9.113, 2.285], [0.896, 5.893, 3.318], [1.825, 9.472, 7.184], [6.935, 8.77, 5.75], [1.78, 2.173, 3.886]], "Si": [[7.742, 5.361, 6.341], [6.092, 10.296, 10.455], [5.833, 2.306, 3.613], [8.628, 4.162, 0.533], [3.303, 10.157, 7.045], [6.505, 8.805, 2.031], [10.343, 2.384, 1.942], [7.619, 7.109, 8.685], [1.235, 4.9, 2.088], [5.114, 6.227, 1.451], [9.632, 3.244, 6.32], [6.216, 9.357, 7.073], [1.503, 9.37, 3.779]], "Ti": [[3.608, 8.144, 10.21], [9.832, 8.633, 2.001], [10.611, 6.469, 10.279], [2.782, 2.031, 2.368], [2.094, 6.354, 4.882], [2.345, 4.992, 7.948], [3.027, 4.398, 0.061], [5.221, 1.478, 7.928], [1.1, 7.726, 7.938], [8.607, 0.833, 4.435], [5.229, 4.977, 8.293], [4.348, 8.969, 4.585], [9.356, 9.528, 9.656]]}}, "run_times": ["melt and quench on the learned potential PET-MAD-S 1.6 (with VASP's single points, to correct its pressure), 4 runs (96 to 102 atoms): 7,144 to 7,929 s each on 4 vCPUs (AMD EPYC).", "r²SCAN+rVV10 relaxation in VASP, 6 runs (96 to 102 atoms): 396 to 1,461 s each on 16 vCPUs (AMD EPYC, Intel Xeon).", "r²SCAN response to a field in VASP, 4 runs (96 to 102 atoms): 834 to 1,687 s each on 16 vCPUs (AMD EPYC, Intel Xeon).", "r²SCAN+rVV10 force constants in VASP, 4 runs (96 to 102 atoms): 812 to 1,068 s each on 16 vCPUs (AMD EPYC, Intel Xeon).", "r²SCAN+rVV10 elastic constants in VASP, 5 runs (96 to 102 atoms): 1,096 to 5,237 s each on 16 vCPUs (AMD EPYC, Intel Xeon).", "HSE06 levels in VASP, 4 runs (96 to 102 atoms): 163 to 293 s each on 16 vCPUs (AMD EPYC, Intel Xeon).", "r²SCAN optical spectrum in VASP, 4 runs (96 to 102 atoms): 532 to 1,580 s each on 16 vCPUs (AMD EPYC, Intel Xeon).", "melt and quench on the learned potential PET-MAD-S 1.6, 2 runs (102 atoms): 4,267 to 4,796 s each on 4 vCPUs (Intel Xeon).", "r²SCAN+rVV10 elastic constants in VASP, with no result: 1,642 s on 16 vCPUs (AMD EPYC)."]}